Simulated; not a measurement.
{"formula": "CrC6O6", "space_group": "Pnma", "property": "relaxed structure and ground state", "method": {"name": "PBE", "program": "dft", "in_general": "The crystal is relaxed with density functional theory in a plane-wave PAW code, using PBE, a GGA functional, with spin. DFT starts from a learned potential's guess (PET-MAD or PET-OMat) where that lies near the starting structure, and from the starting structure too where the guess goes far. A few collinear magnetic orders are tried wherever a moment survives, and the relaxation keeps the starting symmetry unless such an order lowers it. All this is at 0 K, for perfectly ordered crystals, without zero-point energy, spin–orbit coupling, a Hubbard U or long-range dispersion forces."}, "caution": "Some of these results are doubtful; see the notes after them.", "values": {"volume_Å3_per_atom": 19.68, "density_g_per_cm3": 1.43, "formation_energy_eV_per_atom": -0.778, "band_gap_eV": 3.76, "least_direct_gap_eV": 3.76, "magnetic_order": "none"}, "structure": {"cell": {"a": 12.712, "b": 11.827, "c": 6.806}, "sites": [["Cr", "4c", 0.1302, 0.25, 0.0523], ["C", "4c", 0.048, 0.25, 0.8191], ["C", "4c", 0.2131, 0.25, 0.2841], ["C", "8d", 0.0417, 0.1369, 0.1616], ["C", "8d", 0.2176, 0.1357, 0.9428], ["O", "4c", 0.2635, 0.25, 0.4249], ["O", "4c", 0.4987, 0.25, 0.8229], ["O", "8d", 0.0126, 0.5687, 0.7726], ["O", "8d", 0.2301, 0.5661, 0.3764]], "relaxed_in": "PBE", "starting_structure": "a calculated one from the Materials Project", "before_relaxation": {"space_group": "Pnma", "cell": {"a": 11.506, "b": 10.864, "c": 6.204}, "sites": [["Cr", "4c", 0.1278, 0.25, 0.0609], ["C", "4c", 0.0393, 0.25, 0.804], ["C", "4c", 0.2177, 0.25, 0.3158], ["C", "8d", 0.0295, 0.1273, 0.1773], ["C", "8d", 0.224, 0.1256, 0.9426], ["O", "4c", 0.2726, 0.25, 0.4712], ["O", "4c", 0.4864, 0.25, 0.8535], ["O", "8d", 0.0311, 0.5528, 0.7538], ["O", "8d", 0.2192, 0.5491, 0.3697]]}}, "notes_on_the_results": {"notes": ["Relaxed CrC₆O₆: space group Pnma, 52 atoms in the primitive cell, 19.68 Å³ per atom, 1.43 g/cm³", "Neighbours: Cr has 6 C at 1.90 Å [CrC₆ octahedron]. C1, C2, C3 and C4 have 1 O at 1.15 Å and 1 Cr at 1.90 Å (O–C–Cr 180°). O1, O2, O3 and O4 have 1 C at 1.15 Å.", "The strongest bonds, judged by their lengths, form separate CrC₆O₆ groups, and the shortest contact between those is O–O at 3.51 Å.", "DFT ends in this structure both from the starting structure and from a learned potential's guess.", "Formation energy: −0.778 eV per atom, from antiferromagnetic bcc Cr (space group Im-3m), graphite (space group P6_3/mmc) and O₂ molecules.", "Magnetism: no moments. No lower state came from starting with parallel or opposed spins.", "Band gap (PBE): 3.76 eV, direct, at Γ."], "on_the_method": {"caveats": ["Its layers, chains or molecules are all but unbound in this functional, so its volume probably depends on where the relaxation stopped."]}}, "run_times": {"this_calculation": ["The learned potential PET-OMat, first guess at the structure, which DFT may not use (52 atoms): 15 s on 4 vCPUs (AMD EPYC).", "PBE single point, 8 runs (spin-polarised): from 11 s (52 atoms, 24 k-points, light settings) to 24 s (104 atoms, 16 k-points, light settings) on 16 vCPUs, summing to 2.1 min.", "PBE single point (52 atoms, 12 k-points, light settings): 14 s on 4 vCPUs (Intel Xeon).", "PBE relaxation, 4 runs (52 atoms): from 6 s (12 k-points, 2 steps) to 49 s (54 k-points, 2 steps) on 16 vCPUs, summing to 88 s.", "PBE single point with band energies (52 atoms, 8 k-points, bands at 46 k-points): 19 s on 16 vCPUs (AMD EPYC).", "PBE single point with band energies (52 atoms, 8 k-points, bands at 4 k-points): 24 s on 4 vCPUs (Intel Xeon).", "Together these used 66 vCPU-minutes."]}}